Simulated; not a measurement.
{"formula": "CdNpCl6", "space_group": "C2/m", "property": "relaxed structure and formation energy", "method": {"name": "r²SCAN+rVV10", "program": "dft", "known_error": "On compounds of Pa to Cm in our tests, with or without rVV10, it missed over 50 measured formation enthalpies by 0.07 to 0.08 eV per atom and 147 volumes by 2.2% on average."}, "notes": ["A learned potential took the relaxation's first steps, and DFT finished it. No distortion of lower symmetry was looked for, except any that an order of spins or orbitals brings, so the crystal may be unstable against one.", "The values with spin–orbit coupling rest on a further run, with no atom moved and the spins started along c. All the others leave it out. With Pa to Cm we haven't tested the coupling's effect on the formation energy against measurement, and it can differ much between functionals and between programs.", "The hull is built from a list of measured and predicted phases of these elements, in the same method. Most of those were relaxed by a learned potential and then loosely by DFT, which in a few left the potential's cell as it was.", "In our tests the cohesive energies of Th to Cm missed by up to 1 eV per atom.", "A label such as Cl1 counts that element's sites, in the structure's order.", "The formation energy is relative to hcp Cd, α-Np and Cl₂ molecules.", "Our list of phases has no other structure of this formula, so none was compared.", "A partly filled 5f shell has several states in r²SCAN, and a calculation can end in one that is up to 0.1 eV per atom above the lowest, with another gap and another ranking of the magnetic orders.", "The moments on neptunium are the spins alone, without the orbital moment, which opposes the spin and is usually as large or larger. The real moments on neptunium, and their order, may be quite different, or they may vanish.", "Neptunium has no stable isotope, so this crystal is radioactive.", "Its gap is called direct or indirect in the zone of the magnetic cell, which is twice as large as the crystal's primitive cell and folds its bands. r²SCAN puts the filled 5f levels of neptunium too high and the empty ones too low, so the real gap may be much wider than r²SCAN's, as it was by 1.5 to 2 eV in our tests of three dioxides.", "With spin–orbit coupling a gap in r²SCAN+rVV10 is usually too narrow, so it needn't be nearer the real one than the gap without.", "r²SCAN+rVV10 can choose the wrong magnetic order, or give one to a crystal that really has none."], "values": {"formation_energy_eV_per_atom": -1.875, "energy_above_hull_meV_per_atom": 27, "cohesive_energy_eV_per_atom": 3.64, "band_gap_eV": 1.73, "gap_is_direct": false, "least_direct_gap_eV": 1.76, "density_g_per_cm3": 4.25, "volume_Å3_per_atom": 27.45, "magnetic_order": "antiferromagnetic", "kind_of_order_is_decided_in_this_method": true, "net_moment_μB_per_formula_unit": 0.0, "formation_energy_with_spin_orbit_eV_per_atom": -1.871, "band_gap_with_spin_orbit_eV": 1.62, "dimensions_of_bonding": 2, "is_polar": false, "nearest_neighbours_Å": {"Np–Cl": 2.58, "Cd–Cl": 2.61}, "neighbours": {"Cd": "6 Cl (4 at 2.61 and 2 at 2.66 Å) [CdCl₆ octahedron, angles 87 to 93°]", "Np": "6 Cl (2 at 2.58 and 4 at 2.63 Å) [NpCl₆ octahedron, angles 86 to 94°]", "Cl1": "1 Np at 2.58 Å and 1 Cd at 2.66 Å", "Cl2": "1 Cd at 2.61 Å and 1 Np at 2.63 Å"}, "shortest_distances_of_other_pairs_Å": {"Cd–Np": 3.81}, "lowest_mixture_of_other_formulas": [{"formula": "NpCl4", "space_group": "I4_1/a", "share_of_atoms": 0.625, "formation_energy_eV_per_atom": -2.186, "structure_is_by_analogy": true}, {"formula": "CdCl2", "space_group": "R-3m", "share_of_atoms": 0.375, "formation_energy_eV_per_atom": -1.429, "structure_is_from": "the Materials Project"}], "energy_above_that_mixture_meV_per_atom": 27}, "structure": {"cell": {"a": 6.488, "b": 10.974, "c": 6.484, "beta": 107.95}, "sites": [["Cd", "2a", 0, 0, 0], ["Np", "2d", 0, 0.5, 0.5], ["Cl", "4i", 0.2526, 0, 0.7453], ["Cl", "8j", 0.2495, 0.1638, 0.2479]], "relaxed_in": "r²SCAN+rVV10", "before_relaxation": {"source": "a calculated one from the Alexandria database", "space_group": "C2/m", "cell": {"a": 6.595, "b": 12.363, "c": 6.592, "beta": 108.04}, "sites": [["Cd", "2a", 0, 0, 0], ["Np", "2d", 0, 0.5, 0.5], ["Cl", "4i", 0.2573, 0, 0.7416], ["Cl", "8j", 0.25, 0.1455, 0.2493]]}}, "notes_on_the_results": {"notes": ["Through its 6 Cl, Cd shares edges with 2 Np, and corners with 2 Np. Through its 6 Cl, Np shares edges with 2 Cd, and corners with 2 Cd.", "The strongest bonds, judged by their lengths, form layers, and the shortest contact between those is Cl–Cl at 3.69 Å.", "The NpCl₄ in the mixture lies 5 meV per atom below a measured form, which is in space group I4_1/amd (COD 4031207)."]}, "run_times": {"relaxation_and_ground_state": ["The learned potential PET-OMat, first guess at the structure, which DFT may not use (8 atoms): 11 s on 4 vCPUs (AMD EPYC).", "r²SCAN+rVV10 single point, 6 runs (8 atoms): from 25 s (45 k-points, light settings) to 2.4 min (36 k-points, spin-polarised) on 4 vCPUs (Intel Xeon), summing to 6.1 min.", "r²SCAN+rVV10 single point, 13 runs (light settings): from 23 s (8 atoms, 45 k-points) to 3.1 min (16 atoms, 72 k-points, spin-polarised) on 16 vCPUs (Intel Xeon), summing to 13 min.", "r²SCAN+rVV10 relaxation, 5 runs (spin-polarised): from 1.9 min (8 atoms, 45 k-points, 9 steps) to 3.6 min (8 atoms, 192 k-points, 10 steps) on 16 vCPUs (Intel Xeon), summing to 14 min.", "r²SCAN+rVV10 single point with band energies, 4 runs (16 atoms, spin-polarised): from 2.0 min (18 k-points, bands at 12 k-points) to 6.1 min (96 k-points, bands at 107 k-points) on 16 vCPUs (Intel Xeon), summing to 15 min.", "r²SCAN+rVV10+SOC single point with band energies, 2 runs (16 atoms, 18 k-points): 11 min (bands at 12 k-points) and 55 min (with a search for the band edges over many further k-points) on 16 vCPUs (Intel Xeon).", "Together these used 29 vCPU-hours."]}}